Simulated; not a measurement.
{"formula": "ZrRh6Si4", "space_group": "P-6m2", "property": "relaxed structure and formation energy", "method": {"name": "r²SCAN", "program": "dft", "known_error": "On alloys and other crystals with few anions or none in our tests, it missed measured formation enthalpies by 0.05 eV per atom and volumes by 1.5% on average. Its competing phases and elements may have used any of our builds. Put on one zero, their energies agreed within 0.13 meV per atom in nine of ten, but about one magnetic run in fifty ended in another state."}, "notes": ["A learned potential took the relaxation's first steps, and DFT finished it. No distortion of lower symmetry was looked for, except any that an order of spins or orbitals brings, so the crystal may be unstable against one.", "The hull is built from a list of measured and predicted phases of these elements, in the same method. Most of those were relaxed by a learned potential and then loosely by DFT, which in a few left the potential's cell as it was.", "In our tests the cohesive energies of 22 transition metals missed by 0.4 eV per atom on average, and a compound carries its elements' errors in proportion.", "The states at the Fermi level are averaged over about 0.1 eV.", "A label such as Rh1 counts that element's sites, in the structure's order.", "The formation energy is relative to ω-Zr (lower in r²SCAN than its usual form), fcc Rh and diamond Si.", "Our list of phases has no other structure of this formula, so none was compared."], "structure": {"cell": {"a": 6.932, "c": 3.716}, "sites": [["Zr", "1a", 0, 0, 0], ["Rh", "3j", 0.5325, 0.4675, 0], ["Rh", "3k", 0.1954, 0.8046, 0.5], ["Si", "1c", "1/3", "2/3", 0], ["Si", "3k", 0.8018, 0.1982, 0.5]], "relaxed_in": "r²SCAN", "before_relaxation": {"source": "a calculated one, made by putting other elements into a structure from the Materials Project or the Crystallography Open Database and relaxing it with the learned potential PET-OMat", "space_group": "P-6m2", "cell": {"a": 6.99, "c": 3.727}, "sites": [["Zr", "1a", 0, 0, 0], ["Rh", "3j", 0.5327, 0.4673, 0], ["Rh", "3k", 0.1947, 0.8053, 0.5], ["Si", "1c", "1/3", "2/3", 0], ["Si", "3k", 0.8018, 0.1982, 0.5]]}}, "values": {"formation_energy_eV_per_atom": -0.972, "energy_above_hull_meV_per_atom": 0, "cohesive_energy_eV_per_atom": 6.15, "band_gap_eV": 0.0, "states_at_fermi_level_per_eV_per_atom": 0.34, "unenhanced_sommerfeld_coefficient_mJ_per_K2_per_mol_of_atoms": 0.8, "density_g_per_cm3": 8.81, "volume_Å3_per_atom": 14.06, "magnetic_order": "none", "dimensions_of_bonding": 3, "is_polar": false, "nearest_neighbours_Å": {"Rh–Si": 2.36, "Zr–Rh": 2.99}, "neighbours": {"Zr": "6 Rh at 2.99 Å, 6 Si at 3.02 Å and 2 Zr at 3.72 Å [6 more Rh at 3.49 Å]", "Rh1": "5 Si (1 at 2.39 and 4 at 2.46 Å) and 6 Rh (2 at 2.79 and 4 at 2.82 Å)", "Rh2": "4 Si (2 at 2.36 and 2 at 2.49 Å), 6 Rh (4 at 2.82 and 2 at 2.87 Å) and 2 Zr at 2.99 Å [distorted cuboctahedron]", "Si1": "9 Rh (3 at 2.39 and 6 at 2.49 Å) [tricapped trigonal prism]", "Si2": "6 Rh (2 at 2.36 and 4 at 2.46 Å), 2 Si at 2.81 Å and 2 Zr at 3.02 Å"}, "lowest_mixture_of_other_formulas": [{"formula": "Rh3Si2", "space_group": "P-3m1", "share_of_atoms": 0.455, "formation_energy_eV_per_atom": -0.858, "structure_is_from": "the Materials Project"}, {"formula": "ZrRh4Si2", "space_group": "Pnma", "share_of_atoms": 0.318, "formation_energy_eV_per_atom": -0.997, "structure_is_by_analogy": true}, {"formula": "ZrRh2Si2", "space_group": "I4/mmm", "share_of_atoms": 0.227, "formation_energy_eV_per_atom": -1.053, "structure_is_by_analogy": true}], "energy_above_that_mixture_meV_per_atom": -25}, "notes_on_the_results": {"notes": ["The relaxed crystal is itself among the listed phases, one from Alexandria.", "No lower state came from starting with parallel spins."]}, "run_times": {"relaxation_and_ground_state": ["r²SCAN single point, 5 runs (11 atoms): from 9 s (250 k-points, light settings) to 18 s (637 k-points) on 4 vCPUs (AMD EPYC), summing to 73 s.", "r²SCAN relaxation (11 atoms, 360 k-points, 5 steps): 10 s on 16 vCPUs (AMD EPYC).", "r²SCAN single point with band energies (11 atoms, 396 k-points, bands at 148 k-points): 11 s on 16 vCPUs (AMD EPYC).", "Together these used 10 vCPU-minutes."]}}